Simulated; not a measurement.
{"formula": "CrPd6Cu", "space_group": "P4/mmm", "property": "magnetic ground state among collinear orders", "method": {"name": "r²SCAN", "program": "dft", "known_error": "On metals of V to Ni other than oxides and halides in our tests, it told rightly whether a magnet has a net moment or is an antiferromagnet in 82 of 96, made strong magnets' net moments 14% too large on average, and gave moments to 13 of 22 that have no magnetic order. Its competing phases and elements may have used any of our builds. Put on one zero, their energies agreed within 0.13 meV per atom in nine of ten, but about one magnetic run in fifty ended in another state."}, "notes": ["The moments are spins alone, and a site's is that within a sphere whose radius is about 0.4 of its atom's shortest bond.", "r²SCAN puts the magnetic metals Cr, Fe and Co too low in energy beside many of their compounds, so one that has been made can seem unstable, most of all where that element is among its competing phases.", "Plain r²SCAN's moments in the antiferromagnetic metals that we tested were about right where the measured ones are large, but 1 to 2 μB too high where those are about 2 μB or less. Plain r²SCAN also gives moments, small or large, to many metals that have no magnetic order."], "caution": "Some of these results are doubtful; see the notes after them.", "structure": {"cell": {"a": 3.868, "c": 7.72}, "sites": [["Cr", "1a", 0, 0, 0], ["Pd", "1c", 0.5, 0.5, 0], ["Pd", "1d", 0.5, 0.5, 0.5], ["Pd", "4i", 0, 0.5, 0.2515], ["Cu", "1b", 0, 0, 0.5]], "relaxed_in": "r²SCAN", "starting_structure": "a calculated one from the Alexandria database"}, "values": {"magnetic_order": "antiferromagnetic", "kind_of_order_is_decided_in_this_method": true, "net_moment_μB_per_formula_unit": 0.0, "site_moments_μB": {"Cr": [3.31, -3.31]}, "list_of_orders": [{"order": "the ground state's order (spins opposed in all of the Cr–Cr pairs at 3.87 Å and all at 7.72 Å)", "energy_meV_per_magnetic_atom": -141}, {"order": "spins opposed in all of the Cr–Cr pairs at 3.87 Å and none at 7.72 Å", "energy_meV_per_magnetic_atom": -131}, {"order": "spins opposed in half of the Cr–Cr pairs at 3.87 Å and none at 7.72 Å", "energy_meV_per_magnetic_atom": -61}, {"order": "spins opposed in half of the Cr–Cr pairs at 3.87 Å and all at 7.72 Å", "energy_meV_per_magnetic_atom": -49}, {"order": "parallel spins", "energy_meV_per_magnetic_atom": 0}]}, "ground_state": {"method": "r²SCAN", "program": "dft", "energy_above_hull_meV_per_atom": 5}, "notes_on_the_results": {"notes": ["By their coarse meshes of k-points, the list's energies can be several meV off.", "Spins are opposed in all of the Cr–Cr pairs at 3.87 Å and in none at 5.47 Å. The spins form alternating (111) layers, 2.6 Å apart.", "This is the lowest state found from six collinear starts. The list's distances and energies, per Cr, are from rougher runs with fewer k-points, on the structure relaxed from parallel spins. With the full k-points, and relaxed only where that promised a gain, this state lies 136 meV per Cr below parallel spins. Relaxing this order promised next to no gain, so its structure is the one to which the parallel start relaxed. The list leaves out further states, from −16.6 up."]}}